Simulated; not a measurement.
{"formula": "C11H12N2O", "space_group": "P2_1", "property": "Bader charges", "method": {"name": "r²SCAN+rVV10, with Bader's analysis of the density", "program": "our DFT code", "known_error": "In our tests on over 100 crystals, our DFT code's and VASP's mean charges of an element differed by 0.01 e in the median, and by about 0.3 e at most, in perchlorates, where our DFT code's match a calculation with all the electrons."}, "notes": ["Sites are numbered by element in the order of the structure's list, and are given only where an element's atoms differ by 0.05 e or more.", "A Bader charge is not an oxidation state: in a salt it's usually smaller, and in an alloy it also counts how the atoms share the space.", "Our own script averages the atoms' charges, and gives any maximum of the density on a bond between two like atoms of a non-metal or metalloid to those atoms.", "The remaining notes are on the crystal's structure and ground state.", "In a crystal of molecules, the gap in r²SCAN+rVV10 was typically 35 to 45% narrower than by G₀W₀ in our tests."], "values": {"mean_charges_e": {"C": 0.2, "H": 0.06, "O": -1.24, "N": -0.89}, "charges_of_unlike_sites_e": {"C1": 0.7, "C2": -0.05, "C3": -0.04, "C4": -0.02, "C5": -0.01, "C6": -0.04, "C7": 0.33, "C8": -0.02, "C9": 1.46, "C10": -0.04, "C11": -0.01, "H1": 0.12, "H2": 0.05, "H3": 0.04, "H4": 0.04, "H5": 0.06, "H6": 0.08, "H7": 0.04, "H8": 0.07, "H9": 0.09, "H10": 0.07, "H11": 0.06, "H12": 0.06, "N1": -0.84, "N2": -0.94}, "mean_basin_volumes_Å3": {"C": 9.9, "H": 6.2, "O": 16.8, "N": 13.2}}, "structure": {"cell": {"a": 6.262, "b": 7.551, "c": 9.883, "beta": 103.42}, "sites": [["C", "2a", 0.0452, 0, 0.3861], ["C", "2a", 0.042, 0.9076, 0.9304], ["C", "2a", 0.0455, 0.9695, 0.7983], ["C", "2a", 0.1567, 0.4553, 0.7211], ["C", "2a", 0.2456, 0.0541, 0.339], ["C", "2a", 0.2264, 0.8278, 0.0139], ["C", "2a", 0.2365, 0.9519, 0.75], ["C", "2a", 0.3816, 0.1802, 0.444], ["C", "2a", 0.4087, 0.1136, 0.5899], ["C", "2a", 0.4169, 0.812, 0.9651], ["C", "2a", 0.423, 0.874, 0.8338], ["H", "2a", 0.0982, 0.5313, 0.267], ["H", "2a", 0.1064, 0.4236, 0.0319], ["H", "2a", 0.1239, 0.339, 0.7796], ["H", "2a", 0.1998, 0.1125, 0.2353], ["H", "2a", 0.2018, 0.5633, 0.7958], ["H", "2a", 0.2238, 0.7767, 0.1158], ["H", "2a", 0.2943, 0.4254, 0.675], ["H", "2a", 0.2987, 0.3092, 0.4392], ["H", "2a", 0.3372, 0.9324, 0.3299], ["H", "2a", 0.4293, 0.3613, 0.2043], ["H", "2a", 0.44, 0.2473, 0.971], ["H", "2a", 0.4544, 0.7017, 0.5729], ["O", "2a", 0.432, 0.652, 0.3164], ["N", "2a", 0.0415, 0.9821, 0.5145], ["N", "2a", 0.239, 0.0122, 0.6137]], "relaxed_in": "r²SCAN+rVV10", "starting_structure": "a measured one from the Crystallography Open Database"}, "ground_state": {"method": "r²SCAN+rVV10", "program": "our DFT code", "energy_above_hull_meV_per_atom": 197, "magnetic_order": "none"}, "notes_on_the_results": {"notes": ["The remaining notes are on the crystal's structure and ground state.", "Its volume ends 8% smaller than in the measured structure from which it began. The calculation leaves out thermal and zero-point expansion."]}, "run_times": {"this_property": ["Our DFT code, r²SCAN+rVV10 single point with Bader charges (52 atoms, 90 k-points): 35 s on 16 vCPUs (AMD EPYC)."]}}